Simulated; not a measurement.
{"formula": "Fe4NiPt5", "space_group": "P4/mmm", "property": "orbital make-up of the electronic states", "method": {"name": "r²SCAN, with Löwdin's projections of the states", "program": "our DFT code", "known_error": "In our tests on 61 crystals, our DFT code and VASP agreed within 0.05 eV on a centre and 1 point on a share nine times in ten, but another choice of orbitals often changes a share by 10 to 60% of itself, and typically moves a centre by 0.1 eV, or by 0.3 for an early metal's d and 0.7 for a metal's p."}, "notes": ["Our DFT code projects the states on free atoms' orbitals, made orthogonal by Löwdin's method, and our own script averages over energy, so counts and shares are approximate.", "A shell's centre is the mean energy of the middle 80% of its filled states, over all its element's atoms, and its marks are the means around their 10% and 90% points. Its count includes its share of the bonds, so a formally empty shell has one too.", "Energies are from the Fermi level, and states are counted down to −12 eV. A shell may have gaps between its marks, so its centre is a mean and needn't be a level. Weight in a distant band can pull a mark far out, and the centre too.", "Densities of states are of both spins, and are converged to about 5%, except beside narrow peaks and in dips. Those at the Fermi level are averaged over about 0.1 eV, so beside a steep edge they take in its tail.", "The rest of the states lies in shells that aren't named, such as most elements' outer s, or in no orbital, as between the atoms. Most metals' empty p shells aren't projected on, so their neighbours' counts and shares take in part of that weight.", "These states are calculated without spin–orbit coupling, which would split Pt 5d.", "The remaining notes are on the crystal's structure and ground state.", "r²SCAN puts the magnetic metals Cr, Fe and Co too low in energy beside many of their compounds, so one that has been made can seem unstable, most of all where that element is among its competing phases.", "r²SCAN can give a metal moments that are too large, or that the real one lacks, and can choose the wrong order."], "structure": {"cell": {"a": 2.723, "c": 18.537}, "sites": [["Fe", "2g", 0, 0, 0.1974], ["Fe", "2g", 0, 0, 0.3992], ["Ni", "1a", 0, 0, 0], ["Pt", "1d", 0.5, 0.5, 0.5], ["Pt", "2h", 0.5, 0.5, 0.0973], ["Pt", "2h", 0.5, 0.5, 0.2983]], "relaxed_in": "r²SCAN", "starting_structure": "a calculated one from the Alexandria database"}, "values": {"filled_shells": {"Fe 3d": {"electrons_per_atom": 6.5, "centre_eV": -3.31, "lower_mark_eV": -5.6, "upper_mark_eV": -0.7}, "Ni 3d": {"electrons_per_atom": 8.7, "centre_eV": -2.01, "lower_mark_eV": -4.3, "upper_mark_eV": -0.6}, "Pt 5d": {"electrons_per_atom": 9.0, "centre_eV": -3.78, "lower_mark_eV": -6.1, "upper_mark_eV": -1.3}}, "states_at_the_fermi_level_per_eV_per_atom": 0.79, "mean_states_per_eV_per_atom_in_ranges_from_the_fermi_level": {"−1.5 to 0 eV": 1.05, "−0.3 to 0 eV": 0.76, "0 to 0.3 eV": 0.72, "0 to 1.5 eV": 0.76}, "shares_at_the_fermi_level_percent": {"Fe 3d": 40, "Ni 3d": 25, "Pt 5d": 21, "the rest": 14}, "states_at_the_fermi_level_per_eV_per_atom_of_its_element": {"Fe 3d": 0.79, "Ni 3d": 2.01, "Pt 5d": 0.33}}, "ground_state": {"method": "r²SCAN", "program": "our DFT code", "energy_above_hull_meV_per_atom": 31, "magnetic_order": "ferromagnetic"}, "notes_on_the_results": {"notes": ["Within 1.5 eV of the Fermi level the density of states, per eV and atom and averaged over about 0.1 eV, is highest (1.42) at −1.35 eV. Within 1.5 eV of the Fermi level it is lowest (0.43) at +0.60 eV."]}, "run_times": {"this_property": ["Our DFT code, r²SCAN single point with density of states (10 atoms, 507 k-points, 2,304-point k-mesh for the density of states, spin-polarised): 55 s on 16 vCPUs (AMD EPYC)."]}}